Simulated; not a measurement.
{"formula": "CaMg3", "space_group": "Fm-3m", "property": "orbital make-up of the electronic states", "method": {"name": "r²SCAN, with Löwdin's projections of the states", "program": "our DFT code", "known_error": "In our tests on 61 crystals, our DFT code and VASP agreed within 0.05 eV on a centre and 1 point on a share nine times in ten, but another choice of orbitals often changes a share by 10 to 60% of itself, and typically moves a centre by 0.1 eV, or by 0.3 for an early metal's d and 0.7 for a metal's p."}, "notes": ["Our DFT code projects the states on free atoms' orbitals, made orthogonal by Löwdin's method, and our own script averages over energy, so counts and shares are approximate.", "Densities of states are of both spins, and are converged to about 5%, except beside narrow peaks and in dips. Those at the Fermi level are averaged over about 0.1 eV, so beside a steep edge they take in its tail.", "The empty d shell of Ca is projected on for the shares, and not for the counts.", "The d shell of Ca is wide enough to take in part of the neighbours' states, so its weight at the Fermi level can be too high."], "caution": "Some of these results are doubtful; see the notes after them.", "values": {"states_at_the_fermi_level_per_eV_per_atom": 0.46, "mean_states_per_eV_per_atom_in_ranges_from_the_fermi_level": {"−1.5 to 0 eV": 0.51, "−0.3 to 0 eV": 0.56, "0 to 0.3 eV": 0.44, "0 to 1.5 eV": 0.41}, "shares_at_the_fermi_level_percent": {"Ca 3d": 45, "the rest": 55}, "states_at_the_fermi_level_per_eV_per_atom_of_its_element": {"Ca 3d": 0.83}}, "structure": {"cell": {"a": 7.462}, "sites": [["Ca", "4a", 0, 0, 0], ["Mg", "4b", 0.5, 0.5, 0.5], ["Mg", "8c", 0.25, 0.25, 0.25]], "relaxed_in": "r²SCAN", "starting_structure": "a calculated one from the Materials Project"}, "ground_state": {"method": "r²SCAN", "program": "our DFT code", "energy_above_hull_meV_per_atom": 44, "magnetic_order": "none"}, "notes_on_the_results": {"notes": ["This analysis names no shell of its elements.", "Within 1.5 eV of the Fermi level the density of states, per eV and atom and averaged over about 0.1 eV, is highest (0.64) at the upper end of that range. Within 1.5 eV of the Fermi level it is lowest (0.27) at +1.25 eV.", "The rest of the states lies in shells that aren't named, such as most elements' outer s, or in no orbital, as between the atoms. At the Fermi level it is so large that the named shells are a poor description. Most metals' empty p shells aren't projected on, so their neighbours' counts and shares take in part of that weight.", "The remaining notes are on the crystal's structure and ground state.", "The crystal's relaxation began in space group I4/mmm with 4 atoms in the primitive cell, and ended within 0.03 Å of the higher symmetry of space group Fm-3m.", "Learned potentials relaxed some other structures of this formula and put them higher, and DFT didn't calculate them, so one may still be lower."]}, "run_times": {"this_property": ["Our DFT code, r²SCAN single point with density of states (4 atoms, 10×10×10 k-mesh, 18×18×18 k-mesh for the density of states): 29 s on 4 vCPUs (Intel Xeon)."]}}